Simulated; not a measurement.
{"formula": "FeTaO4", "space_group": "Pnc2", "property": "altermagnetism and spin splitting", "method": {"name": "r²SCAN+U (U = 2.5 eV on Fe)", "program": "dft", "known_error": "Its classing of a given order agreed with a second analysis for all 137 antiferromagnets in our tests, and r²SCAN overstated the largest splitting by 40% in the one metal that we set against photoemission (Yang et al., arXiv:2405.12575)."}, "notes": ["In the calculated order, spins are opposed in all of the Fe–Fe pairs at 3.65 Å and in none at 4.67 Å. The real crystal's pattern can be another.", "The remaining notes are on the crystal's structure and ground state.", "In our tests on oxides, the gap in r²SCAN with a U missed measured ones by 0.5 eV on average, and was about as often too wide as too narrow.", "r²SCAN+U can choose the wrong magnetic order, or give one to a crystal that really has none."], "structure": {"cell": {"a": 5.005, "b": 4.666, "c": 5.624}, "sites": [["Fe", "2a", 0, 0, 0], ["Ta", "2b", 0.5, 0, 0.3474], ["O", "4c", 0.1775, 0.2245, 0.2809], ["O", "4c", 0.3361, 0.7297, 0.5546]], "relaxed_in": "r²SCAN+U (U = 2.5 eV on Fe)", "starting_structure": "a calculated one from the Alexandria database"}, "values": {"is_altermagnet": true, "largest_spin_moment_within_a_sphere_μB": 4.0, "wave_type": "d", "mean_splitting_in_the_top_1_eV_of_filled_states_eV": 0.051, "mean_splitting_in_the_bottom_1_eV_of_empty_states_eV": 0.026, "largest_splitting_in_those_filled_states_eV": 0.336, "is_clearly_below_other_sorts_of_order": true, "best_other_order_less_best_altermagnet_meV_per_magnetic_atom": 1.0}, "measured": ["Measured on FeTaO4 (P42/mnm): ordered moment 2.96 μB (for Fe, 77 K)."], "ground_state": {"method": "r²SCAN+U", "program": "dft", "energy_above_hull_meV_per_atom": 13, "magnetic_order": "antiferromagnetic"}, "notes_on_the_results": {"notes": ["It is an altermagnet, of d-wave type. No translation or inversion takes one spin's atoms to the other's, but a glide reflection does. So the two spins' bands are split, with a sign that changes across two surfaces through Γ. Of the orders that were searched, the best that isn't an altermagnet lies 1 meV per Fe higher. That compares the best order of each sort on the structure and k-points of the search's rougher runs, and so leaves out what each gains by relaxing. An order that alternates from cell to cell is no altermagnet. For each of the 7 distinct ways to double the cell, the one that is most like this order was also run, with no atom moved from this order's own relaxed structure. The lowest of those, which alternates across the (100) planes, lies 1 meV per Fe higher. The energy that is given for the best other order counts the lowest of the doubled cells too.", "The splittings leave out spin–orbit coupling, and are between each band and the same band of the other spin at its k-point. A mean splitting is over a mesh of 1,009 k-points that is skewed to keep off the planes where symmetry allows no splitting. The largest splitting found in the top 1 eV of the filled states is 0.34 eV, between −0.34 and −0.01 eV from the valence top, at a point near k = (0.25, 0.25, 0). Bands are paired in order of energy, which understates a splitting where they cross. Here k is in the reciprocal axes of the conventional cell.", "The remaining notes are on the crystal's structure and ground state.", "The crystal lies 13 meV per atom above another structure of this formula, one from the Materials Project in space group P2/c."]}, "run_times": {"this_property": ["r²SCAN+U single point with band energies (12 atoms, 300 k-points, bands at 504 k-points, spin-polarised): 43 s on 16 vCPUs (Intel Xeon).", "r²SCAN+U single point, 8 runs (spin-polarised): from 14 s (12 atoms, 192 k-points) to 33 s (24 atoms, 96 k-points) on 16 vCPUs (Intel Xeon), summing to 3.0 min.", "Together these used 60 vCPU-minutes."]}}